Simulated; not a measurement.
{"material": "amorphous SiO₂/largely crystalline HfO₂ with an oxide layer of 75% Te and 25% Zr", "family": "dipole layers between amorphous silica and largely crystalline hafnia", "design": {"dopant": "Te", "codopant": "Zr", "share": 25}, "added_cations_1e14_per_cm2": {"Te": 5.44, "Zr": 1.81}, "method": "Learned potentials made this structure. NEP89 quenched the two films, and PET-MAD relaxed them, and then, with every mass set to 25 u, melted the middle of the stack at 5000 K, held it at 3200 K for 4.5 ps, cooled it to 1400 K in 9 ps and then to 100 K, and relaxed it. r²SCAN at 500 eV (PAW, Γ point, dipole correction) then relaxed it for up to 12 steps, towards 0.12 eV/Å. Atoms tagged 0 stayed where the potentials put them, and those tagged 2 moved as one body. The undoped stacks' and crystalline oxides' values were calculated beforehand in the DFT code, with the same PAW files. A threshold shift is the vacuum step of a blank, which is the same stack with a layer of HfO₂, less this stack's.", "check_against_measurements": "This method missed its check: for six elements, differences between mean shifts were 0.32 V off, where 0.25 was allowed and predicting no change gives 0.44. That supports a large change's direction, and not its size. The other quantities are unchecked. No measured shift was compared for Te. No measured shift was compared for Zr.", "limits": "There is no silicon channel, gate metal or fixed charge, and the layer was put at the interface by hand. The potentials have no explicit long-range electrostatics. PET-MAD's energies favour large dipoles more than r²SCAN's do, so it probably exaggerates differences between layers. The slab's free faces can set its gap. The melt's height is fixed by an assumed volume for each oxide, which the added thickness mostly repeats.", "note": "This is one small glass. Its step scatters from glass to glass by 0.6 to 1.2 V, depending on the layer, so only the mean of many is a prediction. A state's shares are as the DFT code divides it among the atoms, and another division would give other shares.", "zero_of_the_shifts": "The blank only adds HfO₂ to HfO₂, which should shift nothing, yet its vacuum step lies 0.26 ± 0.05 V from that of the stack with no layer, for an unknown cause. So the zero of these shifts is unsure by about that much, and those from the blank were mostly more negative than the measured ones.", "threshold_shift_of_all_cells_V": {"mean": -0.697, "standard_error": 0.067, "cells": 126, "mean_from_the_stack_with_no_layer": -0.439}, "r2SCAN": {"vacuum_step_hafnia_less_silica_eV": 0.13, "slab_gap_eV": 3.353, "highest_filled_state_shares": {"O": 0.95, "Si": 0.0, "Hf": 0.05, "Te": 0.01, "Zr": 0.0}, "lowest_empty_state_shares": {"O": 0.47, "Si": 0.02, "Hf": 0.04, "Te": 0.45, "Zr": 0.02}, "threshold_shift_V": -0.897, "largest_force_left_eV_per_angstrom": 0.08, "dopants": {"Te": {"effective_coordination_number": 3.3, "oxygen_bond_angstrom": 1.923, "share_of_its_oxygens_on_Si": 0.1, "share_of_its_oxygens_on_Hf": 0.75}, "Zr": {"effective_coordination_number": 5.1, "oxygen_bond_angstrom": 2.07, "share_of_its_oxygens_on_Si": 0.0, "share_of_its_oxygens_on_Hf": 0.82}}, "Si_O_Si_bridges": 46, "oxygens_on_one_Si": 4, "O_O_bonds": 0}, "structure_from_the_learned_potentials": {"cell_angstrom": [10.5, 10.5, 30.0], "elements": "O Si Si O O Si Si O O Si O O O O O O Si Si O O O O O Si O O O O O Si O O Si Si Si O O O O O Si O Si O O Si O Si O O O O O O Si Si Si O Si O Si O O O O O Si Si Si O O O O O Hf O O O O O Hf O Hf O Hf O O O O Hf O O O O O Hf O Hf Hf O Hf O O Hf Hf O O O O Hf O O Hf O O Hf Hf O Hf Hf O Hf Hf O O O Hf O O O O Hf O Hf O O Hf Hf O O O O O O O O O O O Te Te O O Zr Zr Te Te Te O O O O O O Te O O O", "tags": "100010010110110111110011000011111010011100101100100110011100101100100111222212212121221211222221122221211212112212211212111111212112211222111111111111111111111111111111", "positions_angstrom": [[1.615, 2.956, 10.905], [0.858, 0.258, 6.637], [0.683, 7.931, 6.289], [0.767, 7.976, 7.919], [5.143, 2.722, 11.95], [5.648, 7.048, 6.544], [1.409, 3.101, 6.702], [4.101, 6.134, 12.409], [6.904, 7.275, 5.491], [2.457, 0.584, 14.005], [10.485, 9.359, 12.158], [8.52, 2.298, 8.164], [0.326, 7.842, 15.89], [5.306, 0.197, 11.548], [2.857, 6.079, 8.009], [2.472, 10.064, 12.699], [2.458, 6.058, 12.173], [5.045, 1.593, 10.742], [8.871, 7.491, 11.318], [1.845, 8.935, 10.323], [10.346, 3.455, 6.444], [1.143, 9.414, 5.755], [2.13, 2.089, 13.401], [9.266, 9.045, 11.126], [4.306, 6.373, 5.888], [8.108, 4.556, 6.943], [7.948, 8.412, 7.576], [8.141, 2.042, 5.691], [7.886, 9.831, 11.552], [7.576, 2.554, 9.46], [9.049, 4.932, 11.623], [2.18, 5.968, 10.57], [5.27, 6.697, 11.41], [8.178, 8.204, 5.955], [6.326, 9.511, 11.146], [1.36, 10.481, 8.16], [1.685, 6.778, 5.761], [3.638, 1.643, 9.93], [6.343, 9.281, 9.561], [1.808, 7.485, 12.6], [8.206, 0.493, 6.245], [6.148, 6.028, 7.692], [8.85, 3.404, 12.112], [6.993, 0.261, 7.34], [1.838, 4.724, 12.86], [1.566, 8.967, 11.952], [1.627, 2.932, 8.289], [8.802, 3.104, 6.768], [9.88, 9.389, 9.662], [5.395, 8.51, 7.273], [6.852, 3.969, 9.194], [8.486, 2.506, 10.804], [4.628, 6.593, 9.925], [9.749, 0.4, 6.759], [2.838, 5.842, 6.415], [2.593, 2.88, 9.62], [8.208, 6.091, 10.897], [7.968, 7.545, 15.213], [6.639, 9.308, 8.008], [1.596, 1.596, 6.069], [1.366, 3.188, 12.495], [2.412, 4.269, 6.129], [6.679, 5.91, 11.434], [6.296, 1.602, 9.706], [9.667, 7.594, 5.766], [8.064, 9.692, 5.25], [3.343, 5.708, 9.474], [0.899, 9.18, 9.01], [7.376, 5.182, 8.26], [8.314, 6.033, 9.274], [10.268, 2.985, 12.768], [3.642, 4.12, 9.522], [4.566, 6.592, 22.939], [4.236, 8.342, 24.75], [3.087, 10.092, 24.324], [7.045, 4.842, 24.703], [8.423, 5.033, 20.653], [9.489, 8.345, 24.747], [7.087, 10.095, 22.744], [0.756, 10.092, 18.882], [0.424, 1.342, 23.217], [0.921, 6.324, 18.868], [5.68, 4.841, 23.225], [0.446, 8.348, 21.092], [3.09, 3.092, 24.321], [1.792, 4.847, 24.7], [5.094, 8.785, 16.325], [7.093, 6.586, 22.742], [2.804, 0.145, 17.292], [9.905, 10.096, 20.453], [4.563, 3.092, 22.93], [4.562, 10.095, 22.939], [9.814, 6.596, 22.934], [1.791, 1.342, 24.69], [9.488, 4.847, 24.75], [4.724, 0.312, 16.582], [8.257, 10.182, 18.972], [8.343, 6.592, 24.327], [5.678, 1.344, 23.228], [9.486, 1.338, 24.745], [8.342, 3.093, 24.332], [5.811, 1.402, 21.074], [1.838, 3.096, 22.737], [4.79, 2.146, 19.421], [7.962, 2.913, 20.688], [7.094, 3.093, 22.745], [6.17, 6.632, 19.106], [9.814, 3.096, 22.941], [5.016, 0.008, 18.82], [6.854, 10.127, 20.579], [9.808, 10.092, 22.929], [7.047, 8.342, 24.695], [1.052, 9.646, 16.875], [1.838, 10.089, 22.736], [1.842, 6.592, 22.737], [1.492, 2.864, 20.431], [1.686, 6.925, 20.627], [4.232, 1.347, 24.749], [7.48, 6.913, 20.733], [3.09, 6.591, 24.325], [3.505, 3.659, 20.266], [4.428, 4.198, 16.695], [2.958, 9.914, 19.221], [5.32, 4.146, 18.643], [2.236, 8.236, 17.593], [1.553, 2.999, 18.4], [0.429, 4.846, 23.222], [5.254, 3.605, 14.742], [1.795, 8.344, 24.694], [9.772, 3.115, 19.773], [5.939, 8.375, 21.106], [8.341, 10.092, 24.326], [7.044, 1.346, 24.704], [9.786, 5.052, 19.082], [0.548, 1.224, 21.129], [4.234, 4.838, 24.744], [0.428, 8.346, 23.219], [5.676, 8.343, 23.225], [5.873, 4.903, 21.109], [0.861, 4.865, 20.962], [3.1, 8.206, 20.224], [3.512, 5.664, 17.932], [8.102, 4.881, 17.686], [3.008, 1.25, 20.032], [3.938, 0.663, 14.698], [4.478, 2.258, 17.312], [5.669, 8.209, 11.845], [6.653, 0.869, 16.231], [1.343, 0.043, 15.034], [7.432, 6.618, 17.581], [0.879, 3.076, 16.643], [9.384, 9.925, 16.449], [8.462, 1.012, 21.085], [1.876, 6.328, 16.956], [8.112, 1.091, 17.54], [4.963, 7.352, 15.122], [6.012, 2.316, 13.683], [4.474, 5.378, 19.84], [2.559, 4.31, 16.076], [8.786, 6.969, 19.013], [3.178, 6.872, 15.316], [9.638, 2.237, 17.065], [7.65, 3.279, 13.216], [7.078, 2.224, 18.975], [9.36, 8.698, 14.942], [5.659, 5.918, 16.233], [8.41, 8.713, 20.964], [0.196, 4.837, 16.987]]}, "structure_after_r2SCAN": {"cell_angstrom": [10.5, 10.5, 30.0], "elements": "O Si Si O O Si Si O O Si O O O O O O Si Si O O O O O Si O O O O O Si O O Si Si Si O O O O O Si O Si O O Si O Si O O O O O O Si Si Si O Si O Si O O O O O Si Si Si O O O O O Hf O O O O O Hf O Hf O Hf O O O O Hf O O O O O Hf O Hf Hf O Hf O O Hf Hf O O O O Hf O O Hf O O Hf Hf O Hf Hf O Hf Hf O O O Hf O O O O Hf O Hf O O Hf Hf O O O O O O O O O O O Te Te O O Zr Zr Te Te Te O O O O O O Te O O O", "tags": "100010010110110111110011000011111010011100101100100110011100101100100111222212212121221211222221122221211212112212211212111111212112211222111111111111111111111111111111", "positions_angstrom": [[1.599, 3.044, 10.848], [0.858, 0.258, 6.637], [0.683, 7.931, 6.289], [0.767, 7.976, 7.919], [5.185, 2.762, 11.895], [5.648, 7.048, 6.544], [1.409, 3.101, 6.702], [4.115, 6.152, 12.387], [6.904, 7.275, 5.491], [2.456, 0.688, 13.884], [10.503, 9.379, 12.112], [8.52, 2.298, 8.164], [0.02, 8.186, 15.671], [5.317, 0.213, 11.531], [2.857, 6.079, 8.009], [2.491, 10.126, 12.616], [2.473, 6.105, 12.155], [5.056, 1.613, 10.732], [8.889, 7.501, 11.289], [1.862, 8.942, 10.293], [10.346, 3.455, 6.444], [1.143, 9.414, 5.755], [2.211, 2.188, 13.273], [9.275, 9.055, 11.1], [4.306, 6.373, 5.888], [8.108, 4.556, 6.943], [7.948, 8.412, 7.576], [8.141, 2.042, 5.691], [7.9, 9.845, 11.527], [7.573, 2.555, 9.464], [9.061, 4.934, 11.601], [2.208, 5.992, 10.55], [5.292, 6.703, 11.395], [8.178, 8.204, 5.955], [6.337, 9.529, 11.14], [1.36, 10.481, 8.16], [1.685, 6.778, 5.761], [3.637, 1.655, 9.926], [6.356, 9.283, 9.555], [1.832, 7.532, 12.56], [8.206, 0.493, 6.245], [6.148, 6.028, 7.692], [8.854, 3.412, 12.112], [6.993, 0.261, 7.34], [1.806, 4.795, 12.828], [1.586, 9.003, 11.918], [1.627, 2.932, 8.289], [8.802, 3.104, 6.768], [9.877, 9.399, 9.634], [5.395, 8.51, 7.273], [6.852, 3.969, 9.194], [8.478, 2.512, 10.806], [4.66, 6.594, 9.904], [9.749, 0.4, 6.759], [2.838, 5.842, 6.415], [2.61, 2.898, 9.606], [8.225, 6.099, 10.887], [7.623, 8.182, 14.924], [6.639, 9.308, 8.008], [1.596, 1.596, 6.069], [1.368, 3.264, 12.438], [2.412, 4.269, 6.129], [6.698, 5.918, 11.422], [6.295, 1.595, 9.673], [9.667, 7.594, 5.766], [8.064, 9.692, 5.25], [3.37, 5.715, 9.468], [0.899, 9.18, 9.01], [7.376, 5.182, 8.26], [8.32, 6.034, 9.26], [10.287, 3.002, 12.738], [3.67, 4.127, 9.486], [4.366, 6.949, 22.694], [4.036, 8.698, 24.505], [2.887, 10.449, 24.079], [6.845, 5.199, 24.459], [8.275, 5.381, 20.453], [9.289, 8.702, 24.502], [6.887, 10.452, 22.5], [0.62, 10.434, 18.697], [0.224, 1.699, 22.973], [0.802, 6.624, 18.643], [5.48, 5.198, 22.981], [0.252, 8.687, 20.847], [2.89, 3.448, 24.077], [1.592, 5.204, 24.455], [4.971, 9.01, 16.354], [6.893, 6.943, 22.498], [2.679, 0.41, 17.148], [9.715, 10.448, 20.24], [4.363, 3.449, 22.686], [4.362, 10.452, 22.695], [9.615, 6.952, 22.69], [1.591, 1.699, 24.445], [9.288, 5.204, 24.506], [4.627, 0.548, 16.523], [8.117, 10.568, 18.766], [8.143, 6.949, 24.082], [5.478, 1.701, 22.984], [9.286, 1.695, 24.501], [8.142, 3.45, 24.088], [5.643, 1.778, 20.851], [1.638, 3.453, 22.493], [4.643, 2.532, 19.214], [7.791, 3.26, 20.494], [6.894, 3.45, 22.501], [6.066, 6.972, 18.819], [9.614, 3.453, 22.697], [4.873, 0.351, 18.684], [6.661, 10.484, 20.344], [9.608, 10.449, 22.684], [6.847, 8.699, 24.451], [0.889, 9.933, 16.703], [1.638, 10.446, 22.492], [1.642, 6.948, 22.493], [1.327, 3.208, 20.217], [1.516, 7.288, 20.401], [4.032, 1.704, 24.505], [7.319, 7.266, 20.503], [2.89, 6.948, 24.08], [3.343, 4.056, 20.008], [4.314, 4.477, 16.451], [2.759, 10.318, 19.099], [5.181, 4.49, 18.397], [2.023, 8.498, 17.345], [1.385, 3.34, 18.171], [0.229, 5.203, 22.978], [5.252, 3.748, 14.6], [1.595, 8.701, 24.45], [9.601, 3.435, 19.542], [5.76, 8.718, 20.843], [8.142, 10.448, 24.081], [6.844, 1.703, 24.46], [9.663, 5.365, 18.907], [0.374, 1.577, 20.886], [4.035, 5.195, 24.5], [0.228, 8.703, 22.974], [5.476, 8.7, 22.981], [5.692, 5.255, 20.845], [0.66, 5.21, 20.722], [2.908, 8.574, 20.008], [3.384, 5.968, 17.676], [7.992, 5.141, 17.515], [2.854, 1.654, 19.859], [3.922, 0.742, 14.589], [4.324, 2.544, 17.122], [5.686, 8.219, 11.814], [6.518, 1.215, 16.035], [1.266, 0.248, 14.862], [7.352, 6.872, 17.358], [0.75, 3.398, 16.411], [9.234, 10.334, 16.302], [8.283, 1.369, 20.877], [1.734, 6.62, 16.723], [7.994, 1.49, 17.34], [4.843, 7.721, 15.001], [6.005, 2.373, 13.675], [4.312, 5.74, 19.568], [2.466, 4.593, 15.813], [8.655, 7.291, 18.778], [3.06, 7.218, 15.128], [9.487, 2.631, 16.796], [7.68, 3.282, 13.233], [6.912, 2.567, 18.77], [9.137, 9.179, 14.758], [5.536, 6.193, 15.955], [8.22, 9.064, 20.727], [0.082, 5.154, 16.72]]}, "run_times": ["melt and quench of 2 cells with the learned potential PET-MAD, 64 runs (168 atoms): 2,189 to 7,628 s each on 4 vCPUs (AMD EPYC, Intel Xeon).", "r²SCAN relaxation, 128 runs (168 atoms): 124 to 956 s each on 16 vCPUs (AMD EPYC, Intel Xeon).", "HSE06 single point, 3 runs (168 atoms): 392 to 545 s each on 16 vCPUs (AMD EPYC)."]}